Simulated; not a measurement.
{"material": "amorphous Zr₅₅Ta₂₅Si₂₀", "family": "amorphous metals", "design": {"base": "Zr", "second": "Si", "second_percent": 20, "third": "Ta", "third_percent": 25, "fourth": null, "fourth_percent": 0}, "nominal_atomic_percent": {"Si": 20.0, "Ta": 25.0, "Zr": 55.0}, "method": "The learned potential PET-MAD-S 1.6 cooled 6 melts of about 100 atoms (starting temperature 2700 to 3000 K) at 30 to 33 K/ps, with its pressure corrected to DFT's, to 45% of their starting temperature, and then to 300 K in a few ps. r²SCAN then relaxed each glass's atoms and volume at 0 K. So fast a quench leaves more disorder than a real glass has, and the composition may really crystallise or unmix. VASP then calculated the cells in r²SCAN at one k-point, without spin. A cell counts as relaxed if no force is over 0.15 eV/Å. A learned potential proposes how the ions follow a strain, and directions in which it slides are pinned. That can leave one cell's modulus a fifth too high. The moduli are Voigt's averages, an upper bound. Neighbours are counted within the mean of their solid-angle shells, and their means are over the atoms. The mean bond length averages each kind of bond's median. In the list of neighbours alone, the pairs of Zr with any metal are instead counted up to the first minimum in each pair's radial distribution function, pooled over our metallic glasses: 4.04 Å for Ta–Zr and 4.18 Å for Zr–Zr. Those minima are broad, and cutoffs that were 0.1 Å shorter would lower the count around Zr by 2%. The longest of those pairs needn't touch. The solid-angle shells leave out a large atom's furthest neighbours, so the mean coordination number is under this list's average of 13.0, and the mean bond length is shorter than it would be over this list's pairs. Counts up to those minima weren't in the check against measurements. The formation energy is from the elements' crystals and molecules, whose runs had their own cutoff and k-meshes, with no correction.", "check_against_measurements": {"summary": "Against measurements on amorphous metals, this method's mean error, and its root-mean-square error in a change, were: density 3% high and 9% (31 cases); Young's modulus 9% low and 17% (58 cases, and 2 with no value). Over amorphous materials of all sorts, they were 1% high and 2% for 50 bond lengths, and 1% high and 13% for 53 coordination numbers. No formation energy or thermal conductivity was compared. Magnetisations were compared almost only for alloys rich in Fe, Co and Ni. The spins start parallel, so a dilute alloy can keep a moment here and really be no ferromagnet, as Co₄₅Y₅₅ did, with 0.12 T.", "properties": {"density": {"bar": "missed, with an error in a change of 9%, against a bar of 5.5% and 80% for predicting no change", "least_change_taken_as_resolved": "10%"}, "Young's modulus": {"bar": "missed, with an error in a change of 17% (20% among films), against a bar of 11% and 81% for predicting no change", "least_change_taken_as_resolved": "22%"}}}, "caution": "Some of these results are doubtful; see the notes after them.", "density_g_per_cm3": {"mean": 8.344, "standard_error": 0.024, "cells": 6}, "youngs_modulus_gpa": null, "mean_coordination": {"mean": 12.04, "standard_error": 0.047, "cells": 6}, "mean_bond_length_angstrom": {"mean": 3.059, "standard_error": 0.004, "cells": 6}, "formation_energy_ev_per_atom": {"mean": -0.223, "standard_error": 0.007, "cells": 6}, "reuss_lower_bound_on_youngs_modulus_gpa": null, "neighbours": {"Si": {"Si": {"number": 0.533, "median_distance_angstrom": 3.018}, "Ta": {"number": 2.25, "median_distance_angstrom": 2.696}, "Zr": {"number": 6.875, "median_distance_angstrom": 2.824}}, "Ta": {"Si": {"number": 1.8, "median_distance_angstrom": 2.696}, "Ta": {"number": 3.347, "median_distance_angstrom": 2.943}, "Zr": {"number": 7.613, "median_distance_angstrom": 3.147}}, "Zr": {"Si": {"number": 2.5, "median_distance_angstrom": 2.824}, "Ta": {"number": 3.461, "median_distance_angstrom": 3.147}, "Zr": {"number": 8.43, "median_distance_angstrom": 3.33}}}, "notes_on_the_results": {"why_null": "Values of youngs_modulus_gpa and reuss_lower_bound_on_youngs_modulus_gpa that aren't known to be sound are left out.", "remarks": ["For Si–Si, over half of the pairs counted lie more than 0.4 Å beyond the sum of their covalent radii, so the figures may take in near contacts as well as bonds."]}, "run_times": ["melt and quench on the learned potential PET-MAD-S 1.6 (with VASP's single points, to correct its pressure), 6 runs (98 to 102 atoms): 6,658 to 8,497 s each on 4 vCPUs (AMD EPYC).", "r²SCAN relaxation in VASP, 6 runs (98 to 102 atoms): 1,139 to 2,272 s each on 16 vCPUs (AMD EPYC, Intel Xeon).", "r²SCAN elastic constants in VASP, 6 runs (98 to 102 atoms): 1,176 to 2,135 s each on 16 vCPUs (AMD EPYC, Intel Xeon)."]}